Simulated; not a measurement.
{"formula": "PbMgCdCl6", "space_group": "P-31c", "property": "spin–orbit splittings at the band edges", "method": {"name": "r²SCAN with spin–orbit coupling", "program": "dft", "known_error": "In our tests on 11 semiconductors with no atom heavier than tellurium, r²SCAN's split-off energies were typically 5% under the measured ones (in Carrier and Wei, arXiv:cond-mat/0403409), while its gaps are usually too narrow, and its spin splittings have had only one test against measurement (Sakano et al., arXiv:1205.3005)."}, "notes": ["The bands, and so the gap, were made self-consistent with spin–orbit coupling, with no atom moved.", "The crystal has an inversion, which with time reversal keeps every level twofold, so no band's spins are split.", "Coordinates of k are in the reciprocal axes of the conventional cell.", "The remaining notes are on the crystal's structure and ground state.", "Without spin–orbit coupling, the gap in r²SCAN+rVV10 of a halide of Tl or Pb is typically about 10% too narrow.", "With spin–orbit coupling a gap in r²SCAN+rVV10 is usually too narrow, so it needn't be nearer the real one than the gap without."], "structure": {"cell": {"a": 6.607, "c": 12.296}, "sites": [["Pb", "2b", 0, 0, 0], ["Mg", "2c", "1/3", "2/3", 0.25], ["Cd", "2d", "2/3", "1/3", 0.25], ["Cl", "12i", 0.0136, 0.3687, 0.1326]], "relaxed_in": "r²SCAN+rVV10", "starting_structure": "a calculated one from the Alexandria database"}, "values": {"r²SCAN_gap_without_the_coupling_eV": 4.25, "r²SCAN_gap_with_the_coupling_eV": 3.53, "valence_top_at": "near k = (0.33, 0.33, 0.33)", "conduction_bottom_at": "near k = (0.33, 0.33, 0.42)", "valence_spin_splitting_meV": 0, "valence_spin_splitting_coefficient_α_eV_Å": 0, "conduction_spin_splitting_meV": 0, "conduction_spin_splitting_coefficient_α_eV_Å": 0}, "ground_state": {"method": "r²SCAN+rVV10", "program": "dft", "energy_above_hull_meV_per_atom": 27, "magnetic_order": "none"}, "notes_on_the_results": {"notes": ["Without the coupling, neither edge is a threefold level that lies clear of the other bands, so no split-off energy is given."]}, "run_times": {"this_property": ["r²SCAN single point, 2 runs (18 atoms): 17 s (32 k-points) and 29 s (108 k-points) on 4 vCPUs (Intel Xeon).", "r²SCAN single point with band energies, 2 runs (18 atoms, 32 k-points): 8 s (bands at 37 k-points) and 9 s (bands at 31 k-points) on 16 vCPUs (Intel Xeon).", "r²SCAN single point with band energies, 4 runs (18 atoms, 32 k-points): from 16 s (bands at 15 k-points) to 23 s (bands at 11 k-points) on 4 vCPUs (Intel Xeon), summing to 77 s.", "r²SCAN+SOC single point with band energies (18 atoms, 32 k-points, with a search for the band edges over many further k-points): 20 s on 16 vCPUs (Intel Xeon).", "Together these used 18 vCPU-minutes."]}}